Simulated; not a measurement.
{"step": "Mo((CH3)3CN)2(N(CH3)2)2* → Mo((CH3)3CN)2(N(CH3)2)* + N(CH3)2*", "covered_by": "H*, 8 in the cell, or 4.8 a nm²", "face": "tetragonal MoSi₂(112)", "about": "Part of a network of reactions for the thermal atomic layer deposition of MoSi2 on itself. The slab was cut from the crystal at rev-vdW-DF2's lattice (a = 3.215, c = 7.867 Å), and is 8.3 Å thick, with its lowest 57% of atoms held and Si outermost. In rev-vdW-DF2 it had the lowest surface energy of 19 endings of 9 low-index faces that aren't polar, each in its smallest cell, at chemical potentials midway between those of the film's equilibria with its two neighbouring solids. In rev-vdW-DF2's tests of this slab with Cl, CO and an adatom, a finer k-mesh than the energies' moved an energy of adsorption by up to 0.02 eV (1.8%), a wider cell (where the site was the same) by 0.03 eV (2.3%), and more held layers by 0.09 eV (7.4%), where the percentages are of those energies' mean size. Its outer atoms shift off their symmetric places, in patterns that lie within 0.02 eV a cell of one another. The film is taken to be this form of the crystal, though it may grow in another, or be amorphous.", "method": "Plane-wave PAW DFT in our DFT code. rev-vdW-DF2 made the structures and vibrations, from starts that learned potentials proposed, and r²SCAN+rVV10, optB88-vdW and RPBE are single points on those structures. optB88-vdW is close kin to rev-vdW-DF2, so their agreement shows little. RPBE has no dispersion, so it binds large fragments too weakly, to the slab and to each other. A star marks what is adsorbed. Energies are electronic, with no zero-point energy unless they say so. PET-MAD ran with D3 dispersion. The slab is Mo32Si80, with its lowest 64 atoms held, in a cell of 1.65 nm² by 27.5 Å, with a dipole correction. Its k-mesh is 2×2 shifted for structures and 2×2 shifted for energies, which are extrapolated from a Gaussian smearing of 0.2 eV. Each energy had a search for lower electronic states. rev-vdW-DF2's also tested for a magnet, and the other methods have spin only where it found one. In a bond or a structure the slab's atoms are marked (s) and the layer's (l), and z is from the slab's highest atom under the layer alone. Atoms count as bonded within 1.22 times the sum of their covalent radii plus 0.1 Å, and hollows of different stacking aren't told apart. Wavenumbers are with the slab held still, so by the reduced mass the stretch of a bond to one of its atoms is too low, by up to about half where that atom is much the lighter. The layer is held still too, so the stretch of a heavy atom's bond to one of its light atoms can be several times too low. The layer's copies are spectators, and whatever the equation names is added to them. Every structure has that same count, which stay whole on the slab but are arranged anew, and its energy is taken against the layer alone, as its own search arranged it, which needn't be the lowest way. What is added can squeeze the spectators into the rest of a small cell, which can cost more than on a wide face at this coverage. Only a metal atom that is added, bare or in a complex, may bond to spectators, and not if one of its ligands is their like. Any other bond to one counts as another species, and so as another step. Whether such a layer would form, or last at a process's temperature, isn't tested here. Each reactant and product is at its lowest found, in a cell of its own with the whole layer. But Mo((CH3)3CN)2(N(CH3)2)2* was sought by landing the free molecule, so a lower form may lie behind a barrier. A path may pass through such a form, and the values still count from the given one.", "the_layer_alone_in_rev-vdW-DF2": {"copies_by_their_bonds": {"H to 1 Si": 7, "H to 1 Mo and 1 Si": 1}}, "search": "The learned potential PET-MAD began 36 scans and 80 guesses with the bonds half made, tried tops in 96 further arrangements of the spectators, and refined the lowest. A further search put DFT's top on the clean face among the spectators. DFT tried only the lowest few paths, and a lower one may exist. Moves between sites, of the spectators too, are taken to be faster than the step.", "known_errors": ["Against 15 barriers of small molecules on Ru, Rh, Ir and NiAl, derived from measurements (three are those of functionals that match molecular beams, one of them RPBE), the mean absolute error was 0.41 eV (46% of the mean size) in rev-vdW-DF2, 0.50 (55%) in r²SCAN+rVV10, 0.35 (39%) in optB88-vdW and 0.16 (18%) in RPBE. On average rev-vdW-DF2 put the 7 from the gas 0.56 eV (77%) too low, the 5 splittings on the surface 0.29 eV (31%) too low and the 3 recombinations 0.28 eV (22%) too high. In rev-vdW-DF2, 29 differences between them of over 0.2 eV (0.87 on average) were 58% off, and 86% had the right sign. So rev-vdW-DF2 missed our pass mark (0.2 eV and 25%, with differences under 50% off and 85% right in sign). RPBE met it. Trends between faces are barely tested. No measured case had a halogen, a precursor or a large ligand, or was on Mo or a silicide.", "In all 26 whole reactions that were checked against tabulated enthalpies (of metal halides, carbonyls and RuO₄), all four methods put the way from the gaseous precursor to the film too far uphill, by a mean 1.6 to 1.9 eV a molecule (47% to 57% of the mean size). Their spread doesn't show this error, and how it's shared among the steps is unknown.", "That check is of clean faces. Among spectators only two values were checked, water's binding among O on Ru and CO's barrier to burning among O on Rh (with 0.44 of a layer, against the measured 0.5), and the mean absolute error was 0.18 eV (20% of the mean size) in rev-vdW-DF2, 0.33 (37%) in r²SCAN+rVV10, 0.18 (21%) in optB88-vdW and 0.27 (30%) in RPBE. These are too few for a pass.", "A lower arrangement may exist. A fragment that is no step's reactant has seldom had such a start.", "Of 161 random states and tops on covered faces, a search twice as long from another seed found one lower by over 0.1 eV for 29 (18%), by 1.12 eV at most, and only a higher one for 25. It found one for 1 of the 2 that had none.", "In 14 random cases with no spin in the narrower cells, VASP's r²SCAN+rVV10 gave the saddles' heights over their two ends within 0.008 eV of this program's on average (1.0% of their mean size), and 0.04 eV at worst."], "outcome": "The top is a saddle that was converged on DFT's forces, with a negative curvature along its mode. DFT relaxations from its two sides gave the structures before and after it. Those could stop at 0.05 eV/Å, so either may be a shelf and no true minimum.", "top_above_the_reactants_eV": {"covered": {"rev-vdW-DF2": 0.32, "r²SCAN+rVV10": 0.32, "optB88-vdW": 0.3, "RPBE": 0.23, "range": "0.09 eV, 31% of their mean size (0.02 eV without RPBE)"}, "clean": {"rev-vdW-DF2": 0.3, "r²SCAN+rVV10": 0.36, "optB88-vdW": 0.3, "RPBE": 0.23}}, "top_above_the_free_molecule_eV": {"covered": {"rev-vdW-DF2": -2.54, "r²SCAN+rVV10": -2.93, "optB88-vdW": -2.68, "RPBE": 0.64, "range": "3.57 eV, 162% of their mean size (0.39 eV without RPBE)", "signs": "differ, but only by RPBE's"}, "clean": {"rev-vdW-DF2": -2.78, "r²SCAN+rVV10": -3.11, "optB88-vdW": -2.95, "RPBE": 0.18}}, "rise_of_the_top_from_the_clean_face_eV": {"rev-vdW-DF2": 0.24, "r²SCAN+rVV10": 0.18, "optB88-vdW": 0.27, "RPBE": 0.47, "range": "0.29 eV, 100% of their mean size (0.09 eV without RPBE)", "signs": "agree"}, "entrance": "PET-MAD pressed the molecule through the layer onto the slab and lifted it off in several ways, and DFT relaxed only the highest point of the lowest one or two, with the height of its centre held and springs that keep its bonds from stretching far, which can raise it. A point whose layer then moved by over 0.8 Å is passed over, so the easiest way in may be lower. It lay 3.0 Å from the slab, and at -0.54 eV against the free molecule in rev-vdW-DF2. So no clear barrier over the gas was seen, but the potential may hide one further in. The layer moved by up to 0.5 Å in that relaxation, so a point further in may lie higher.", "rates": {"about": "By transition-state theory, at kT/h over the highest in free energy of the top and the two sides, with no tunnelling, diffusion or count of equivalent paths. Where two fragments meet, a constant is per site, and is to be multiplied by both coverages. The adsorbate's atoms vibrate harmonically on a rigid slab, with imaginary modes and those under 50 cm⁻¹ raised to that, which understates the entropy of what is loosely bound. They leave out the layer's own vibrations and the entropy of its arrangements. The products apart have no energy here, so no rise to them is counted.", "°C": [200, 300, 400], "forward": {"rev-vdW-DF2_zero_point_change_to_the_top_eV": -0.04, "rev-vdW-DF2_prefactor_over_the_top_at_300_°C_per_s": "1.7e+13", "log10_rate_constant_per_s": {"rev-vdW-DF2": [10.2, 10.8, 11.2], "r²SCAN+rVV10": [10.1, 10.7, 11.1], "optB88-vdW": [10.4, 10.9, 11.3], "RPBE": [11.1, 11.5, 11.8], "range": [1.0, 0.8, 0.7], "range_without_RPBE": [0.3, 0.2, 0.2]}}, "from_the_gas": {"about": "Of an ideal gas that is trapped at every collision, and then either leaves or takes this step, on 15 sites a nm². It assumes a free way to where the path begins, which may be a ready hole in the layer, so the real chance may be orders of magnitude lower.", "collisions_per_site_and_s_at_10_Pa": [4500.0, 4100.0, 3700.0], "log10_chance_per_collision_if_the_way_in_is_free": {"rev-vdW-DF2": [0.0, 0.0, 0.0], "r²SCAN+rVV10": [0.0, 0.0, 0.0], "optB88-vdW": [0.0, 0.0, 0.0], "RPBE": [-18.3, -16.9, -15.8], "range": [18.3, 16.9, 15.8], "range_without_RPBE": [0.0, 0.0, 0.0]}}}, "in_rev-vdW-DF2": {"apart": {"Mo((CH3)3CN)2(N(CH3)2)2*": "Mo to 1 Mo and 1 Si; N to 1 Si (×2)"}, "along_the_path": {"before": {"eV_against_the_top_on_the_structures_mesh": -0.33, "parting_Mo1–N43_Å": 2.47, "bonded": "Mo to 1 Mo and 1 Si; N to 1 Si (×2)"}, "top": {"eV_against_the_top_on_the_structures_mesh": 0.0, "parting_Mo1–N43_Å": 3.6, "bonded": "Mo to 1 Mo and 1 Si; N to 1 Si (×2)"}, "after": {"eV_against_the_top_on_the_structures_mesh": -0.21, "parting_Mo1–N43_Å": 4.02, "bonded": "Mo to 1 Mo and 1 Si; N to 1 Si; N to 1 Mo and 1 Si"}}, "at_the_top": {"bonds_to_the_slab_Å": {"Mo1–Si(s)": [2.68], "Mo1–Mo(s)": [2.88], "N15–Si(s)": [1.8], "N43–Si(s)": [1.76]}, "own_bonds_Å": {"C2–C6": 1.53, "C6–C7": 1.53, "C6–C11": 1.54, "Mo1–N15": 1.91, "C6–N15": 1.49, "C16–C20": 1.54, "C20–C21": 1.53, "C20–C25": 1.54, "Mo1–N29": 1.75, "C20–N29": 1.46, "Mo1–N34": 1.95, "C30–N34": 1.45, "N34–C35": 1.46, "C39–N43": 1.46, "N43–C44": 1.46}, "bader_charge_e": -0.9, "bader_charges_e": {"Mo1": 1.7, "C2": 0.02, "C6": 0.35, "C7": 0.02, "C11": 0.01, "N15": -1.45, "C16": 0.02, "C20": 0.38, "C21": 0.03, "C25": 0.03, "N29": -1.01, "C30": 0.35, "N34": -1.06, "C35": 0.31, "C39": 0.33, "N43": -1.4, "C44": 0.34}, "work_function_eV": {"the_layer_alone": 4.91, "with_it": 3.58}, "wavenumbers_cm-1": "76i 47 56 72 85 88 97 104 108 120 122 129 139 143 149 169 170 189 202 225 228 232 237 248 258 263 268 278 283 285 286 295 301 305 314 341 345 357 374 386 394 454 485 510 514 521 565 569 630 781 797 893 898 903 904 926 935 943 954 964 1004 1010 1012 1014 1032 1042 1053 1063 1099 1107 1116 1146 1149 1152 1172 1191 1197 1199 1202 1232 1239 1333 1337 1338 1342 1364 1372 1383 1384 1400 1401 1406 1408 1413 1414 1419 1424 1426 1427 1429 1433 1434 1437 1440 1442 1444 1446 1450 1459 1462 1466 2871 2878 2883 2887 2929 2934 2936 2939 2945 2946 2948 2951 2953 2956 3000 3003 3006 3011 3013 3013 3014 3015 3019 3021 3025 3042 3047 3049 3056 3069", "to_the_nearest_spectators_Å": ["H17–H(l) 2.05", "H23–H(l) 2.14", "H23–H(l) 2.21"], "structure_Å": "Mo1 0.00 0.00 1.73; C2 2.07 3.35 2.81; H3 2.67 3.84 3.59; H4 2.34 3.78 1.84; H5 1.00 3.55 2.99; C6 2.34 1.84 2.82; C7 2.01 1.23 4.19; H8 2.34 0.19 4.25; H9 2.53 1.80 4.98; H10 0.93 1.26 4.39; C11 3.83 1.57 2.54; H12 4.16 2.04 1.60; H13 4.43 2.00 3.36; H14 4.04 0.49 2.49; N15 1.50 1.18 1.77; C16 -1.43 2.76 3.95; H17 -1.33 3.29 2.99; H18 -0.45 2.71 4.43; H19 -2.09 3.36 4.59; C20 -2.04 1.37 3.74; C21 -3.49 1.54 3.27; H22 -3.96 0.57 3.08; H23 -3.52 2.13 2.35; H24 -4.07 2.07 4.04; C25 -2.01 0.58 5.06; H26 -0.98 0.42 5.40; H27 -2.51 -0.39 4.95; H28 -2.55 1.16 5.83; N29 -1.29 0.63 2.73; C30 0.18 -2.03 4.02; H31 0.30 -3.13 4.05; H32 -0.88 -1.79 4.16; H33 0.76 -1.61 4.85; N34 0.66 -1.52 2.75; C35 2.00 -2.00 2.46; H36 2.40 -1.53 1.55; H37 2.00 -3.10 2.30; H38 2.68 -1.77 3.30; C39 -1.89 -3.98 2.12; H40 -1.66 -3.78 3.18; H41 -2.70 -4.74 2.09; H42 -1.00 -4.40 1.63; N43 -2.31 -2.75 1.46; C44 -3.41 -2.08 2.14; H45 -3.76 -1.22 1.55; H46 -4.26 -2.77 2.29; H47 -3.08 -1.71 3.13; Mo(s) -0.27 -0.27 -1.13; Si(s) 1.57 1.29 -0.02; Si(s) -1.67 -2.26 -0.11; H(l) -1.78 4.60 1.47; H(l) -5.26 1.30 1.43; H(l) -3.14 3.17 0.43"}}, "notes": ["In RPBE the reactant lies above the free molecule at this structure, so barriers and rates from that state mean little there."], "run_times": ["a search for a fragment's layers with the learned potential PET-MAD (151 atoms): 2,622 s on 16 vCPUs (AMD EPYC).", "anneals by molecular dynamics, and relaxations with a learned potential, and not DFT (120 atoms): 87 s on one shared H100.", "relaxations with a learned potential, and not DFT (120 atoms): 2 s on one shared H100.", "rev-vdW-DF2 relaxation of a slab in our DFT code, 4 runs (120 atoms): 91 to 172 s each on 16 vCPUs (AMD EPYC, Intel Xeon).", "rev-vdW-DF2 single point on a slab in our DFT code, with a search for lower electronic states, 4 runs (120 to 167 atoms): 25 to 287 s each on 16 vCPUs (AMD EPYC, Intel Xeon).", "a search for a fragment's poses with the learned potential PET-MAD (159 atoms): 3,012 s on 16 vCPUs (AMD EPYC).", "a search for a step's saddles with the learned potential PET-MAD, 3 runs (159 to 167 atoms): 2,125 to 8,182 s each on 16 vCPUs (AMD EPYC, Intel Xeon).", "a search for a fragment's poses among spectators with the learned potential PET-MAD (167 atoms): 2,871 s on 16 vCPUs (Intel Xeon).", "rev-vdW-DF2 search for a saddle and its ends in our DFT code, with the learned potential PET-MAD choosing the steps, 2 runs (167 atoms): 635 to 2,945 s each on 16 vCPUs (AMD EPYC, Intel Xeon).", "r²SCAN+rVV10 single point on a slab in our DFT code, with a search for lower electronic states, 2 runs (120 to 167 atoms): 76 to 129 s each on 16 vCPUs (AMD EPYC).", "optB88-vdW single point on a slab in our DFT code, with a search for lower electronic states, 2 runs (120 to 167 atoms): 56 to 69 s each on 16 vCPUs (Intel Xeon).", "RPBE single point on a slab in our DFT code, with a search for lower electronic states, 2 runs (120 to 167 atoms): 34 to 77 s each on 16 vCPUs (AMD EPYC, Intel Xeon).", "rev-vdW-DF2 force constants of an adsorbate by finite differences in our DFT code, 8 runs (167 atoms): 745 to 1,503 s each on 16 vCPUs (AMD EPYC, Intel Xeon)."]}